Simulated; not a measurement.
{"formula": "MgAu5Ga", "space_group": "P4/mmm", "property": "Mössbauer parameters", "of": {"nucleus": "197Au"}, "method": {"name": "r²SCAN", "program": "dft", "known_error": "Those of linear gold(I) were 11 to 38% too small, and those of square-planar gold(III) up to 1.9 mm/s off, most of all where the measured one is near zero."}, "notes": ["Spin–orbit coupling is left out, which can move the gradients at and beside Au. In our tests it moved some heavy elements' by next to nothing, and Bi's in Bi₂Se₃ by over half."], "caution": "Some of these results are doubtful; see the notes after them.", "values": {"sites": {"Au1": {"isomer_shift_mm_per_s": null, "quadrupole_splitting_mm_per_s": -0.46, "Vzz_1e21_V_per_m2": -4.36, "asymmetry": 0, "Vzz_axis": "along c"}, "Au2": {"isomer_shift_mm_per_s": null, "quadrupole_splitting_mm_per_s": 1.01, "Vzz_1e21_V_per_m2": 8.65, "asymmetry": 0.78, "Vzz_axis": "at right angles to c"}}}, "structure": {"cell": {"a": 4.231, "c": 7.003}, "sites": [["Mg", "1a", 0, 0, 0], ["Au", "1c", 0.5, 0.5, 0], ["Au", "4i", 0, 0.5, 0.2812], ["Ga", "1d", 0.5, 0.5, 0.5]], "relaxed_in": "r²SCAN", "starting_structure": "a calculated one from the Alexandria database"}, "ground_state": {"method": "r²SCAN", "program": "dft", "energy_above_hull_meV_per_atom": 21, "magnetic_order": "none"}, "notes_on_the_results": {"notes": ["The parameters are for atoms at rest. Velocities are for the γ ray of 77.3 keV. The splitting has the sign of eQVzz, for the ground level's tabulated quadrupole moment Q of +547 mb (Stone, IAEA, INDC(NDS)-0833, 2021). A site's number counts its element's sites in the structure's order.", "At Au1 the isomer shift comes out as +0.87 mm/s.", "At Au1, a coarser mesh of k-points changes the quadrupole splitting by 0.06 mm/s.", "At Au2 the isomer shift comes out as +1.94 mm/s.", "By Löwdin's projections in the DFT code, Au1's d orbitals hold 9.76 electrons, and dxy + dx²−y² − (dxz + dyz)/2 − dz² is +0.03, with z along the axis of Vzz; Au2's d orbitals hold 9.73 electrons, and dxy + dx²−y² − (dxz + dyz)/2 − dz² is −0.07, with z along the axis of Vzz. These counts move charge from anions to cations, so they compare only between sites with like neighbours, and to about 0.03 electron. A positive imbalance makes Vzz more positive, but uneven p orbitals, which aren't counted, often outweigh it.", "The isomer shift is against a source in Pt, from the density at the nucleus by a straight line that is fitted to the measured shifts of 12 sites. It misses those by nearly a fifth of their range, so the shift isn't given as a value."]}, "run_times": {"this_property": ["r²SCAN single point with electric field gradients (7 atoms, 3,150 k-points): 63 s on 4 vCPUs (Intel Xeon).", "r²SCAN single point with electric field gradients on a coarser k-mesh as a check (7 atoms, 1,452 k-points): 13 s on 4 vCPUs (Intel Xeon).", "r²SCAN single point (7 atoms, 720 k-points): 18 s on 4 vCPUs (AMD EPYC).", "Together these used 6.3 vCPU-minutes."]}}